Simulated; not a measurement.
{"material": "amorphous SiO₂/largely crystalline HfO₂ with an oxide layer of 50% Be and 50% Y", "family": "dipole layers between amorphous silica and largely crystalline hafnia", "design": {"dopant": "Be", "codopant": "Y", "share": 50}, "added_cations_1e14_per_cm2": {"Be": 3.63, "Y": 3.63}, "method": "Learned potentials made this structure. NEP89 quenched the two films, and PET-MAD relaxed them, and then, with every mass set to 25 u, melted the middle of the stack at 5000 K, held it at 3200 K for 4.5 ps, cooled it to 1400 K in 9 ps and then to 100 K, and relaxed it. r²SCAN at 500 eV (PAW, Γ point, dipole correction) then relaxed it for up to 12 steps, towards 0.12 eV/Å. Atoms tagged 0 stayed where the potentials put them, and those tagged 2 moved as one body. The undoped stacks' and crystalline oxides' values were calculated beforehand in the DFT code, with the same PAW files. A threshold shift is the vacuum step of a blank, which is the same stack with a layer of HfO₂, less this stack's.", "check_against_measurements": "This method missed its check: for six elements, differences between mean shifts were 0.32 V off, where 0.25 was allowed and predicting no change gives 0.44. That supports a large change's direction, and not its size. The other quantities are unchecked. No measured shift was compared for Be. Measured with Y alone, in other stacks: −0.14 V for 0.1 nm of its oxide, and −0.22 V for 0.7 nm (Zheng et al., IEEE Transactions on Electron Devices, 2022).", "limits": "There is no silicon channel, gate metal or fixed charge, and the layer was put at the interface by hand. The potentials have no explicit long-range electrostatics. PET-MAD's energies favour large dipoles more than r²SCAN's do, so it probably exaggerates differences between layers. The slab's free faces can set its gap. The melt's height is fixed by an assumed volume for each oxide, which the added thickness mostly repeats.", "note": "This is one small glass. Its step scatters from glass to glass by 0.6 to 1.2 V, depending on the layer, so only the mean of many is a prediction. A state's shares are as the DFT code divides it among the atoms, and another division would give other shares.", "zero_of_the_shifts": "The blank only adds HfO₂ to HfO₂, which should shift nothing, yet its vacuum step lies 0.26 ± 0.05 V from that of the stack with no layer, for an unknown cause. So the zero of these shifts is unsure by about that much, and those from the blank were mostly more negative than the measured ones. This layer's mean shift is negative from the blank and positive from the stack with no layer, so the calculation doesn't show which way it moves a threshold.", "threshold_shift_of_all_cells_V": {"mean": -0.148, "standard_error": 0.07, "cells": 128, "mean_from_the_stack_with_no_layer": 0.117}, "r2SCAN": {"vacuum_step_hafnia_less_silica_eV": -1.949, "slab_gap_eV": 4.348, "highest_filled_state_shares": {"O": 0.94, "Si": 0.0, "Hf": 0.05, "Be": 0.01, "Y": 0.01}, "lowest_empty_state_shares": {"O": 0.4, "Si": 0.0, "Hf": 0.59, "Be": 0.0, "Y": 0.01}, "threshold_shift_V": 0.487, "largest_force_left_eV_per_angstrom": 0.056, "dopants": {"Be": {"effective_coordination_number": 3.04, "oxygen_bond_angstrom": 1.555, "share_of_its_oxygens_on_Si": 0.3, "share_of_its_oxygens_on_Hf": 0.7}, "Y": {"effective_coordination_number": 5.4, "oxygen_bond_angstrom": 2.252, "share_of_its_oxygens_on_Si": 0.52, "share_of_its_oxygens_on_Hf": 0.76}}, "Si_O_Si_bridges": 39, "oxygens_on_one_Si": 18, "O_O_bonds": 0}, "structure_from_the_learned_potentials": {"cell_angstrom": [10.5, 10.5, 29.0], "elements": "O Si O O O O O O O O O O O Si Si Si O O Si Si O O O O Si Si O Si Si O Si O Si O O O O Si O Si Si O O O Si O O O O O Si O O O O O O O Si O Si O Si O O Si Si Si Si O O O Hf O O Hf Hf O O O O O O O O O O O O Hf O O O Hf O Hf O O O O O O Hf O Hf O O Hf Hf Hf O O Hf O O O Hf Hf O O O O Hf O Hf Hf O Hf O Hf O Hf O O Hf Hf O O O Hf O O O Hf O O Be O Y O O Y O O Be Be O Be O Y O Y", "tags": "011001110001000011001101111100011001001110000010100101100001111000110011111211222221112122211112112122211122112122221122112121221122211222111212111111111111111111", "positions_angstrom": [[9.02, 7.674, 6.374], [9.407, 2.974, 14.352], [2.54, 4.723, 9.823], [6.569, 7.898, 8.984], [5.704, 0.952, 8.026], [3.262, 7.34, 10.893], [7.919, 3.59, 14.761], [2.682, 1.872, 9.817], [7.184, 9.766, 6.436], [5.627, 4.313, 5.808], [6.888, 3.154, 7.693], [1.274, 3.148, 11.551], [9.786, 10.264, 6.334], [10.114, 6.482, 6.712], [3.222, 9.884, 6.654], [6.782, 3.162, 6.064], [9.667, 3.731, 12.94], [9.07, 9.401, 17.709], [4.653, 4.762, 7.074], [9.652, 3.538, 6.349], [5.632, 5.573, 10.598], [0.144, 3.24, 15.33], [3.261, 10.345, 8.206], [5.9, 2.856, 10.073], [6.889, 4.501, 13.927], [2.215, 6.308, 10.094], [2.071, 9.81, 10.475], [4.862, 3.809, 16.199], [9.175, 4.836, 8.971], [6.327, 1.685, 5.574], [5.993, 0.391, 6.502], [5.902, 0.348, 13.607], [2.792, 8.772, 11.507], [0.166, 2.249, 6.207], [3.303, 5.57, 6.649], [3.45, 3.285, 15.656], [5.41, 5.811, 8.04], [2.508, 6.942, 7.066], [4.6, 8.945, 14.777], [5.46, 4.033, 11.146], [7.777, 8.81, 9.74], [2.224, 7.022, 8.659], [3.272, 8.268, 6.574], [9.987, 6.098, 8.304], [8.67, 9.215, 6.865], [1.891, 0.118, 6.033], [8.476, 7.804, 10.869], [4.352, 3.371, 7.91], [4.05, 9.521, 12.178], [10.084, 5.055, 5.902], [0.534, 0.724, 6.736], [9.422, 1.78, 11.254], [1.067, 7.062, 6.355], [0.876, 6.412, 10.954], [6.385, 3.842, 12.514], [8.748, 9.251, 8.486], [8.274, 3.358, 5.493], [9.363, 3.619, 7.932], [5.638, 2.512, 8.499], [3.946, 3.576, 11.544], [5.196, 9.414, 13.302], [7.42, 6.024, 13.755], [10.14, 3.185, 11.471], [4.597, 10.316, 5.934], [0.81, 0.624, 8.366], [6.348, 6.304, 9.24], [2.594, 3.294, 10.643], [1.609, 10.128, 16.156], [2.168, 0.381, 9.256], [7.698, 5.417, 9.235], [6.256, 8.208, 13.025], [9.708, 4.297, 10.381], [5.468, 10.459, 19.485], [7.191, 9.008, 19.722], [8.935, 6.707, 17.758], [1.966, 0.82, 23.075], [1.918, 10.476, 19.488], [2.04, 9.456, 17.637], [3.715, 7.219, 23.506], [3.715, 10.026, 23.447], [7.214, 10.028, 23.455], [7.217, 1.969, 23.505], [3.716, 4.776, 23.452], [9.389, 1.712, 18.303], [5.542, 7.222, 17.312], [1.706, 4.192, 17.576], [8.956, 4.823, 21.499], [7.119, 1.025, 19.255], [8.964, 7.544, 21.691], [8.965, 0.822, 23.077], [5.464, 10.071, 21.493], [0.304, 0.59, 16.241], [5.742, 2.502, 16.616], [7.583, 2.471, 17.82], [0.282, 9.025, 19.776], [1.966, 6.071, 23.079], [3.596, 3.68, 19.787], [0.254, 6.171, 19.468], [8.955, 10.072, 21.493], [8.592, 4.108, 17.618], [7.214, 4.779, 23.46], [5.465, 4.823, 21.498], [5.467, 0.821, 23.078], [3.786, 1.062, 19.584], [5.506, 5.053, 19.396], [0.993, 8.837, 15.342], [3.715, 1.967, 23.505], [0.216, 3.407, 21.979], [1.683, 2.648, 16.394], [8.88, 10.246, 15.615], [1.963, 4.818, 21.496], [7.078, 3.636, 19.689], [3.718, 8.657, 21.976], [1.966, 2.292, 21.687], [5.466, 7.544, 21.693], [1.963, 10.067, 21.492], [7.418, 7.923, 17.958], [8.954, 5.147, 19.232], [0.213, 10.026, 23.444], [0.216, 7.219, 23.505], [7.52, 8.465, 15.889], [10.206, 7.276, 13.371], [0.216, 8.656, 21.975], [5.099, 9.727, 17.686], [7.216, 3.412, 21.982], [9.052, 0.021, 19.425], [7.217, 7.22, 23.507], [3.716, 3.408, 21.978], [0.266, 0.976, 20.08], [1.991, 5.183, 19.232], [0.217, 1.968, 23.504], [8.964, 6.073, 23.082], [5.468, 2.294, 21.693], [2.228, 6.793, 17.759], [3.823, 7.84, 18.203], [5.467, 6.072, 23.083], [8.966, 2.296, 21.691], [0.214, 4.777, 23.45], [3.664, 9.009, 19.84], [8.287, 7.705, 12.812], [7.098, 6.259, 19.354], [1.966, 7.541, 21.689], [0.167, 3.663, 19.813], [7.215, 8.661, 21.979], [7.484, 0.808, 16.395], [3.9, 6.323, 19.558], [0.193, 2.255, 19.128], [7.283, 10.038, 10.636], [5.943, 7.212, 15.13], [4.919, 4.675, 17.534], [9.085, 1.385, 14.224], [7.905, 0.725, 12.298], [8.664, 9.496, 13.609], [5.601, 4.735, 14.982], [0.776, 8.296, 13.94], [3.114, 2.37, 19.177], [2.809, 0.651, 15.784], [0.685, 7.177, 12.174], [1.812, 1.835, 18.382], [5.198, 0.446, 15.82], [1.674, 8.383, 12.651], [0.294, 7.773, 17.966]]}, "structure_after_r2SCAN": {"cell_angstrom": [10.5, 10.5, 29.0], "elements": "O Si O O O O O O O O O O O Si Si Si O O Si Si O O O O Si Si O Si Si O Si O Si O O O O Si O Si Si O O O Si O O O O O Si O O O O O O O Si O Si O Si O O Si Si Si Si O O O Hf O O Hf Hf O O O O O O O O O O O O Hf O O O Hf O Hf O O O O O O Hf O Hf O O Hf Hf Hf O O Hf O O O Hf Hf O O O O Hf O Hf Hf O Hf O Hf O Hf O O Hf Hf O O O Hf O O O Hf O O Be O Y O O Y O O Be Be O Be O Y O Y", "tags": "011001110001000011001101111100011001001110000010100101100001111000110011111211222221112122211112112122211122112122221122112121221122211222111212111111111111111111", "positions_angstrom": [[9.02, 7.674, 6.374], [9.194, 3.197, 14.236], [2.476, 4.705, 9.837], [6.569, 7.898, 8.984], [5.704, 0.952, 8.026], [3.235, 7.309, 10.895], [7.754, 3.836, 14.718], [2.651, 1.854, 9.87], [7.184, 9.766, 6.436], [5.627, 4.313, 5.808], [6.888, 3.154, 7.693], [1.257, 3.167, 11.633], [9.786, 10.264, 6.334], [10.114, 6.482, 6.712], [3.222, 9.884, 6.654], [6.782, 3.162, 6.064], [9.508, 3.893, 12.818], [8.782, 9.704, 17.451], [4.653, 4.762, 7.074], [9.652, 3.538, 6.349], [5.594, 5.588, 10.573], [-0.099, 3.514, 15.218], [3.261, 10.345, 8.206], [5.895, 2.853, 10.077], [6.748, 4.705, 13.821], [2.168, 6.299, 10.088], [1.944, 9.748, 10.385], [4.586, 4.082, 15.946], [9.175, 4.836, 8.971], [6.327, 1.685, 5.574], [5.993, 0.391, 6.502], [5.768, 0.548, 13.363], [2.728, 8.768, 11.414], [0.166, 2.249, 6.207], [3.303, 5.57, 6.649], [3.186, 3.616, 15.344], [5.41, 5.811, 8.04], [2.508, 6.942, 7.066], [4.414, 9.182, 14.531], [5.417, 4.053, 11.108], [7.75, 8.837, 9.708], [2.224, 7.022, 8.659], [3.272, 8.268, 6.574], [9.987, 6.098, 8.304], [8.67, 9.215, 6.865], [1.891, 0.118, 6.033], [8.452, 7.853, 10.838], [4.352, 3.371, 7.91], [3.973, 9.644, 11.929], [10.084, 5.055, 5.902], [0.534, 0.724, 6.736], [9.423, 1.848, 11.188], [1.067, 7.062, 6.355], [0.825, 6.446, 10.928], [6.356, 3.903, 12.458], [8.748, 9.251, 8.486], [8.274, 3.358, 5.493], [9.363, 3.619, 7.932], [5.638, 2.512, 8.499], [3.922, 3.579, 11.536], [5.087, 9.605, 13.08], [7.271, 6.218, 13.628], [10.13, 3.242, 11.45], [4.597, 10.316, 5.934], [0.81, 0.624, 8.366], [6.348, 6.304, 9.24], [2.551, 3.29, 10.674], [1.412, 10.406, 15.922], [2.168, 0.381, 9.256], [7.698, 5.417, 9.235], [6.143, 8.39, 12.863], [9.793, 4.342, 10.338], [5.176, 10.804, 19.199], [6.895, 9.363, 19.455], [8.661, 7.034, 17.503], [1.654, 1.186, 22.784], [1.616, 10.827, 19.22], [1.825, 9.776, 17.417], [3.402, 7.584, 23.216], [3.402, 10.391, 23.157], [6.901, 10.393, 23.165], [6.904, 2.335, 23.215], [3.403, 5.142, 23.162], [9.096, 2.022, 17.977], [5.269, 7.492, 17.095], [1.528, 4.502, 17.311], [8.643, 5.188, 21.208], [6.823, 1.377, 18.979], [8.652, 7.91, 21.401], [8.652, 1.188, 22.787], [5.151, 10.436, 21.203], [0.076, 0.81, 15.999], [5.433, 2.765, 16.374], [7.29, 2.801, 17.538], [-0.013, 9.374, 19.48], [1.653, 6.436, 22.789], [3.291, 4.027, 19.522], [-0.001, 6.511, 19.172], [8.642, 10.437, 21.203], [8.281, 4.449, 17.369], [6.901, 5.144, 23.17], [5.152, 5.188, 21.208], [5.154, 1.187, 22.788], [3.514, 1.416, 19.287], [5.246, 5.418, 19.113], [0.878, 9.053, 15.176], [3.403, 2.332, 23.215], [-0.096, 3.773, 21.689], [1.483, 2.931, 16.168], [8.628, 10.518, 15.422], [1.65, 5.184, 21.206], [6.767, 3.983, 19.418], [3.405, 9.022, 21.686], [1.654, 2.658, 21.397], [5.153, 7.909, 21.403], [1.65, 10.433, 21.202], [7.133, 8.233, 17.717], [8.694, 5.488, 18.966], [-0.099, 10.392, 23.154], [-0.096, 7.584, 23.215], [7.255, 8.709, 15.647], [10.101, 7.434, 13.3], [-0.096, 9.021, 21.685], [4.84, 10.01, 17.418], [6.903, 3.778, 21.692], [8.751, 0.36, 19.142], [6.904, 7.586, 23.217], [3.404, 3.773, 21.688], [-0.056, 1.324, 19.805], [1.752, 5.542, 18.938], [-0.095, 2.333, 23.214], [8.652, 6.438, 22.792], [5.155, 2.66, 21.403], [1.969, 7.123, 17.47], [3.548, 8.183, 17.935], [5.154, 6.437, 22.793], [8.653, 2.661, 21.401], [-0.098, 5.142, 23.16], [3.381, 9.358, 19.57], [8.187, 7.892, 12.758], [6.834, 6.619, 19.123], [1.653, 7.907, 21.399], [-0.176, 3.992, 19.517], [6.902, 9.027, 21.689], [7.184, 1.07, 16.148], [3.623, 6.67, 19.291], [-0.131, 2.583, 18.841], [7.227, 10.087, 10.552], [5.689, 7.418, 14.917], [4.642, 4.966, 17.266], [8.848, 1.629, 14.074], [7.769, 0.92, 12.103], [8.536, 9.715, 13.461], [5.396, 4.969, 14.76], [0.696, 8.427, 13.823], [2.822, 2.716, 18.914], [2.6, 0.944, 15.555], [0.59, 7.246, 12.119], [1.516, 2.166, 18.14], [4.988, 0.699, 15.544], [1.648, 8.405, 12.594], [0.026, 8.096, 17.664]]}, "run_times": ["melt and quench of 2 cells with the learned potential PET-MAD, 64 runs (162 atoms): 2,547 to 5,842 s each on 4 vCPUs (AMD EPYC, Intel Xeon).", "r²SCAN relaxation, 128 runs (162 atoms): 96 to 943 s each on 16 vCPUs (AMD EPYC, Intel Xeon).", "HSE06 single point, 4 runs (162 atoms): 410 to 901 s each on 16 vCPUs (AMD EPYC, Intel Xeon)."]}